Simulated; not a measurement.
{"formula": "Sn3N4", "space_group": "Fd-3m", "property": "relaxed structure and ground state", "method": {"name": "PBE+D3", "program": "dft", "in_general": "The crystal is relaxed with density functional theory in a plane-wave PAW code, using PBE+D3, with spin. That is PBE, a GGA functional, with the D3(BJ) correction for dispersion forces. DFT starts from a learned potential's guess (PET-MAD or PET-OMat) where that lies near the starting structure, and from the starting structure too where the guess goes far. A few collinear magnetic orders are tried wherever a moment survives, and the relaxation keeps the starting symmetry unless such an order lowers it. All this is at 0 K, for perfectly ordered crystals, without zero-point energy, spin–orbit coupling or a Hubbard U."}, "structure": {"origin_choice": 2, "cell": {"a": 9.074}, "sites": [["Sn", "8a", 0.125, 0.125, 0.125], ["Sn", "16d", 0.5, 0.5, 0.5], ["N", "32e", 0.2589, 0.2589, 0.2589]], "relaxed_in": "PBE+D3", "starting_structure": "a calculated one from the Materials Project", "before_relaxation": {"space_group": "Fd-3m", "origin_choice": 2, "cell": {"a": 9.048}, "sites": [["Sn", "8a", 0.125, 0.125, 0.125], ["Sn", "16d", 0.5, 0.5, 0.5], ["N", "32e", 0.259, 0.259, 0.259]]}}, "values": {"volume_Å3_per_atom": 13.34, "density_g_per_cm3": 7.33, "formation_energy_eV_per_atom": 0.115, "band_gap_eV": 0.42, "least_direct_gap_eV": 0.42, "magnetic_order": "none"}, "notes_on_the_results": {"notes": ["Relaxed Sn₃N₄: space group Fd-3m, 14 atoms in the primitive cell, 13.34 Å³ per atom, 7.33 g/cm³", "Neighbours: Sn1 has 4 N at 2.10 Å [SnN₄ tetrahedron]. Sn2 has 6 N at 2.19 Å [SnN₆ octahedron, angles 86 to 94°]. N has 4 Sn (1 at 2.10 and 3 at 2.19 Å). The shortest Sn–Sn distance is 3.21 Å.", "Formation energy: 0.115 eV per atom, from white Sn (space group I4_1/amd; PBE+D3 puts this form 49 meV per atom lower than grey Sn) and N₂ molecules.", "Magnetism: no moments survive from a start with parallel spins.", "Band gap (PBE+D3): 0.42 eV, direct, at Γ."]}, "run_times": {"this_calculation": ["PBE+D3 single point, 2 runs (14 atoms): 4 s (4×4×4 k-mesh, spin-polarised) and 4 s (6×6×6 k-mesh) on 4 vCPUs (AMD EPYC).", "PBE+D3 relaxation (14 atoms, 5×5×5 k-mesh, 5 steps): 5 s on 4 vCPUs (AMD EPYC).", "PBE+D3 single point with band energies, 2 runs (14 atoms, 5×5×5 k-mesh): 3 s (bands at 2 k-points) and 5 s (bands at 47 k-points) on 4 vCPUs (AMD EPYC).", "s-dftd3, D3 dispersion energies at several volumes (14 atoms): 1 s on 4 vCPUs (Intel Xeon).", "Together these used 88 vCPU-seconds."]}}